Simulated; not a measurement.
{"formula": "Bi3AlTe6", "space_group": "Cmc2_1", "property": "spin–orbit splittings at the band edges", "method": {"name": "r²SCAN with spin–orbit coupling", "program": "dft", "known_error": "In our tests on 11 semiconductors with no atom heavier than tellurium, r²SCAN's split-off energies were typically 5% under the measured ones (in Carrier and Wei, arXiv:cond-mat/0403409), while its gaps are usually too narrow, and its spin splittings have had only one test against measurement (Sakano et al., arXiv:1205.3005)."}, "notes": ["The bands, and so the gap, were made self-consistent with spin–orbit coupling, with no atom moved.", "The ground state's gap with the coupling is from another run, whose band edges were sought in another way.", "Coordinates of k are in the reciprocal axes of the conventional cell.", "The remaining notes are on the crystal's structure and ground state.", "The ground state's band edges weren't searched for again with spin–orbit coupling, so its gap with that may be too wide. The ground state's two gaps alone don't show whether spin–orbit coupling has inverted the bands.", "Without spin–orbit coupling, the gap in r²SCAN+rVV10 of a compound of Pb, Bi or Po can be far wider than the real one, as it is in PbTe and Bi₂Te₃.", "With spin–orbit coupling a gap in r²SCAN+rVV10 is usually too narrow, unless the bands are inverted, so it needn't be nearer the real one than the gap without."], "caution": "Some of these results are doubtful; see the notes after them.", "values": {"r²SCAN_gap_without_the_coupling_eV": 0.62, "r²SCAN_gap_with_the_coupling_eV": 0.26, "valence_top_at": "near k = (0.08, 1, 0)", "conduction_bottom_at": "near k = (0, 0.08, 0)", "valence_spin_splitting_meV": 69, "valence_spin_splitting_coefficient_α_eV_Å": 1.0, "conduction_spin_splitting_meV": 79, "conduction_spin_splitting_coefficient_α_eV_Å": 1.2}, "structure": {"cell": {"a": 12.323, "b": 15.291, "c": 7.271}, "sites": [["Bi", "4a", 0, 0.088, 0], ["Bi", "8b", 0.1811, 0.3942, 0.1248], ["Al", "4a", 0, 0.3026, 0.674], ["Te", "4a", 0, 0.2766, 0.3225], ["Te", "4a", 0, 0.4574, 0.8322], ["Te", "8b", 0.1676, 0.0386, 0.3112], ["Te", "8b", 0.1655, 0.2299, 0.8469]], "relaxed_in": "r²SCAN+rVV10", "starting_structure": "a guess, made by putting other elements into a known structure and scaling its cell"}, "ground_state": {"method": "r²SCAN+rVV10", "program": "dft", "energy_above_hull_meV_per_atom": 106, "magnetic_order": "none"}, "notes_on_the_results": {"notes": ["In so narrow a gap the coupling may have inverted the bands, which this calculation doesn't check.", "Without the coupling, neither edge is a threefold level that lies clear of the other bands, so no split-off energy is given.", "Spins at the valence edge: the band's two branches lie 69 meV apart. The edge lies 0.043 Å⁻¹ from the zone-boundary point k = (0, 1, 0), where time reversal makes them meet, and 18 meV higher than the band there. Near that point they part by 2αk, with a linear coefficient α of 1.00 eV Å along [1 0 0] and next to nothing across it. The spins keep mostly to one axis, along [0 1 0]. Their component along it makes up 98% of their squared length, with each direction of k weighted by its splitting squared. Rashba's pattern makes up 65% of the spins' squared length, with the same weights.", "Spins at the conduction edge: the band's two branches lie 79 meV apart. The edge lies 0.034 Å⁻¹ from Γ, where time reversal makes them meet, and 20 meV lower than the band there. Near Γ they part by 2αk, with a linear coefficient α of 1.22 eV Å along [0 1 0], 0.87 along [1 0 0], and next to nothing at right angles to both. The spins turn the opposite way to k as k goes round the point, in Dresselhaus's pattern. Their component along any one axis makes up at most 52% of their squared length, with each direction of k weighted by its splitting squared. Rashba's pattern makes up 0% of the spins' squared length, with the same weights.", "The remaining notes are on the crystal's structure and ground state.", "The crystal's relaxation moved far from the starting structure."]}, "run_times": {"this_property": ["r²SCAN single point, 2 runs (20 atoms): 18 s (16 k-points) and 37 s (54 k-points) on 4 vCPUs (AMD EPYC).", "r²SCAN single point with band energies, 3 runs (20 atoms, 48 k-points): from 26 s (bands at 18 k-points) to 52 s (bands at 58 k-points) on 16 vCPUs (AMD EPYC), summing to 1.9 min.", "r²SCAN+SOC single point with band energies (20 atoms, 24 k-points, with a search for the band edges over many further k-points): 3.0 min on 16 vCPUs (AMD EPYC).", "Together these used 82 vCPU-minutes."]}}